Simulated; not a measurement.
{"formula": "Y6RuI10", "space_group": "P-1", "property": "band gap under pressure", "method": {"name": "r²SCAN+rVV10, from cells of slightly less and more volume with the shape and atoms relaxed, at 0 K", "program": "dft", "known_error": "In our tests of r²SCAN on nine mostly stiff crystals without moments, the gap's dE/d ln V was on average 1.0 eV from the measured one and its dE/dP 7 meV per GPa, though a soft crystal's error per GPa can be many times that."}, "notes": ["The slopes leave out spin–orbit coupling, which can change them."], "caution": "Some of these results are doubtful; see the notes after them.", "structure": {"cell": {"a": 7.628, "b": 9.461, "c": 9.669, "alpha": 107.82, "beta": 97.28, "gamma": 104.98}, "sites": [["Y", "2i", 0.0284, 0.7283, 0.9204], ["Y", "2i", 0.1155, 0.0411, 0.7505], ["Y", "2i", 0.3635, 0.1328, 0.1723], ["Ru", "1a", 0, 0, 0], ["I", "2i", 0.0882, 0.3725, 0.8186], ["I", "2i", 0.2043, 0.7303, 0.6443], ["I", "2i", 0.2721, 0.0919, 0.4682], ["I", "2i", 0.3585, 0.4624, 0.2774], ["I", "2i", 0.4475, 0.8102, 0.0917]], "relaxed_in": "r²SCAN+rVV10", "starting_structure": "a calculated one from the Materials Project"}, "values": {"gap_slope_with_pressure_meV_per_GPa": -58.4, "gap_slope_with_log_volume_eV": 1.2, "least_direct_gap_slope_with_log_volume_eV": 0.99, "hydrostatic_bulk_modulus_GPa": 20.6}, "ground_state": {"method": "r²SCAN+rVV10", "program": "dft", "energy_above_hull_meV_per_atom": 0, "band_gap_eV": 0.29, "band_gap_with_spin_orbit_eV": 0.29, "magnetic_order": "none"}, "notes_on_the_results": {"notes": ["With 1% less and more volume (steps of 0.01 in ln V), and the shape and atoms relaxed, the pressure changes by +0.21 and −0.20 GPa, which is a bulk modulus of 20.6 GPa. Each 1% of volume changes a by 0.30%, b by 0.29% and c by 0.31%, and the angles too.", "The r²SCAN+rVV10 gap changes by −12 meV when squeezed and by +12 meV when stretched, so dE/d ln V is 1.20 eV and dE/dP is −58.4 meV per GPa.", "The least direct gap changes by −10 meV when squeezed and by +10 meV when stretched, so its dE/d ln V is 0.99 eV and its dE/dP is −48.2 meV per GPa.", "A slope of under 1 eV in the volume is within the method's error, so even its sign is unsure.", "The remaining notes are on the crystal's structure and ground state.", "In r²SCAN+rVV10, a gap as narrow as this crystal's is often half the real one, or less."]}, "run_times": {"this_property": ["r²SCAN+rVV10 relaxation in a fixed cell, 11 runs (17 atoms, 80 k-points): from 27 s (1 step) to 85 s (5 steps) on 16 vCPUs, summing to 9.8 min.", "r²SCAN+rVV10 single point with band energies, 3 runs (17 atoms, 36 k-points, bands at 153 k-points): 32 to 43 s each on 16 vCPUs, summing to 1.8 min.", "Together these used 3.1 vCPU-hours."]}}